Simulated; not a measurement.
{"fragment": "CH3CHCHC", "formula": "C4H5", "face": "NiSi(010)", "about": "Part of a network of reactions for the thermal atomic layer deposition of NiSi on itself. The slab was cut from the crystal at rev-vdW-DF2's lattice (a = 5.156, b = 3.364, c = 5.600 Å), and is 6.7 Å thick, with its lowest 40% of atoms held and Ni and Si outermost. In rev-vdW-DF2 its surface energy is 16% above that of the lowest face that was tried, (111), at chemical potentials midway between those of the film's equilibria with its two neighbouring solids. In rev-vdW-DF2's tests of this slab with Cl, CO and an adatom, a finer k-mesh than the energies' moved an energy of adsorption by up to 0.01 eV (0.9%), a wider cell (where the site was the same) by 0.05 eV (3.9%), and more held layers by 0.03 eV (2.3%), where the percentages are of those energies' mean size. Large adsorbates in the wide cell also shift the top atoms sideways, by up to 0.5 Å, which those tests don't cover. ", "method": "Plane-wave PAW DFT. rev-vdW-DF2 made the structures and vibrations, from starts that learned potentials proposed, and r²SCAN+rVV10, optB88-vdW and RPBE are single points on those structures. optB88-vdW is close kin to rev-vdW-DF2, so their agreement shows little, and RPBE has no dispersion, so it binds large fragments too weakly. A star marks what is adsorbed. Each fragment is alone in its cell on a clean face, where a film that grows is crowded and rough. Energies are electronic, with no zero-point energy unless they say so. The slab is Ni40Si40, with its lowest 32 atoms held, in a cell of 1.16 nm² by 25 Å, with a dipole correction. Its k-mesh is 2×2 shifted for structures and 3×3 shifted for energies, which are extrapolated from a Gaussian smearing of 0.2 eV. Each energy had a search for lower electronic states. rev-vdW-DF2's also tested for a magnet, and the other methods have spin only where it found one. Free molecules and solids were relaxed in rev-vdW-DF2 too, in cells and meshes of their own, and each method has one cutoff for them and the slab. Atoms count as bonded within 1.22 times the sum of their covalent radii plus 0.1 Å, and hollows of different stacking aren't told apart. Wavenumbers are with the slab held still, so by the reduced mass the stretch of a bond to one of its atoms is too low, by up to about half where that atom is much the lighter.", "search": "The learned potential PET-MAD relaxed 112 starts, which were made by docking it at random sites. It then tried 64 changes to the lowest. Another learned potential relaxed 144 more starts. DFT relaxed 4 of the proposed structures.", "known_errors": ["Against 9 binding energies of H, O and small molecules on Ru, Rh and Ir, derived from measurements, the mean absolute error was 0.33 eV (29% of the mean size) in rev-vdW-DF2, 0.49 (43%) in r²SCAN+rVV10, 0.33 (29%) in optB88-vdW and 0.29 (25%) in RPBE. In rev-vdW-DF2, all of them were too strong. RPBE's error is mostly that of NH₃ and two alkanes, which it binds too weakly or not at all. In rev-vdW-DF2, 7 differences between them of over 0.2 eV (0.61 on average) were 25% off, and 100% had the right sign. So rev-vdW-DF2 missed our pass mark (0.2 eV and 25%, with differences under 50% off and 85% right in sign). Trends between faces are barely tested. No measured case had a halogen, a precursor or a large ligand, or was on Mo or a compound.", "A random 75 early fragments were searched again, about three times as hard and from another seed. In rev-vdW-DF2 that found a state over 0.1 eV lower (3% of a mean formation energy) in 6 of them, by at most 0.8 eV. The larger ones among them had had about 50 to 65 starts on PET-MAD, where later ones have 112."], "formation_energy_eV": {"reaction": "4 CH4(g) → CH3CHCHC* + 5.5 H2(g)", "rev-vdW-DF2": 2.97, "r²SCAN+rVV10": 3.21, "optB88-vdW": 2.96, "RPBE": 4.29, "range": "1.33 eV, 40% of their mean size (0.25 eV without RPBE)", "signs": "agree"}, "in_rev-vdW-DF2": {"bonded": "C to 1 Ni and 2 Si; C to 1 Ni; C to 1 Si", "bonds_to_the_slab_Å": {"C1–Si(s)": [1.9, 1.91], "C1–Ni(s)": [2.24], "C2–Ni(s)": [2.25], "C4–Si(s)": [1.98]}, "own_bonds_Å": {"C1–C2": 1.4, "C2–H3": 1.1, "C2–C4": 1.52, "C4–H5": 1.11, "C4–C6": 1.53, "C6–H7": 1.1, "C6–H8": 1.1, "C6–H9": 1.1}, "bader_charge_e": -1.92, "bader_charges_e": {"C1": -1.36, "C2": -0.1, "H3": 0.05, "C4": -0.54, "H5": 0.01, "C6": 0.02, "H7": 0.0, "H8": 0.0, "H9": -0.0}, "work_function_eV": {"clean": 5.01, "with_it": 4.62}, "d_band_centre_of_the_bonded_atoms_when_clean_eV": -1.77, "largest_move_of_a_slab_atom_Å": 0.21, "poses_and_their_eV_above_it_on_the_structures_mesh": [["C to 1 Ni and 2 Si; C to 1 Ni; C to 1 Si", 0.0], ["C to 1 Ni and 2 Si; C to 1 Ni; C to 1 Si", 0.06], ["C to 1 Ni and 2 Si; C to 1 Ni (×2)", 0.25], ["C to 1 Ni and 2 Si; C to 1 Si (×2)", 0.4]], "structure_Å": "C1 0.00 0.00 0.90; C2 0.78 0.88 1.66; H3 1.56 0.50 2.34; C4 0.40 2.34 1.85; H5 -0.68 2.41 2.08; C6 1.22 3.02 2.94; H7 1.08 2.51 3.91; H8 0.94 4.08 3.06; H9 2.30 2.99 2.70; Si(s) 0.52 -1.68 0.16; Si(s) -1.44 0.78 -0.08; Ni(s) 2.03 0.11 -0.04; Si(s) 0.69 3.27 0.12"}, "run_times": ["a search for a fragment's poses with the learned potential PET-MAD (89 atoms): 494 s on 16 vCPUs (AMD EPYC).", "relaxations with a learned potential, and not DFT (89 atoms): 14 s on one shared H100.", "rev-vdW-DF2 relaxation of a slab, 5 runs (80 to 89 atoms): 40 to 335 s each on 16 vCPUs (Intel Xeon).", "rev-vdW-DF2 single point on a slab, with a search for lower electronic states, 3 runs (80 to 89 atoms): 38 to 545 s each on 16 vCPUs (AMD EPYC, Intel Xeon).", "r²SCAN+rVV10 single point on a slab, with a search for lower electronic states, 2 runs (80 to 89 atoms): 136 to 477 s each on 16 vCPUs (AMD EPYC, Intel Xeon).", "optB88-vdW single point on a slab, with a search for lower electronic states, 2 runs (80 to 89 atoms): 35 to 55 s each on 16 vCPUs (AMD EPYC).", "RPBE single point on a slab, with a search for lower electronic states, 2 runs (80 to 89 atoms): 28 to 47 s each on 16 vCPUs (AMD EPYC).", "rev-vdW-DF2 force constants of an adsorbate by finite differences in the DFT code, 2 runs (89 atoms): 621 to 657 s each on 16 vCPUs (AMD EPYC, Intel Xeon)."]}